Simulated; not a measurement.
{"formula": "Ca(HF2)2", "space_group": "Fddd", "property": "phonon spectrum", "method": {"name": "harmonic phonons by finite displacements in r²SCAN", "program": "The DFT code for the forces and phonopy 4.13 for the interpolation, with our own scripts for the force constants and sums", "known_error": "In our tests of r²SCAN on insulators without moments, the highest optical frequency at Γ, without any longitudinal shift, was typically 1.3% from the measured one (91 crystals) and the entropy at 298 K 1.2% (62), with nine in ten within about 6 and 4%, but one soft polar mode was 30% too low."}, "notes": ["The force constants are from frozen waves at 5 distinct wavevectors, on a superlattice that is at least 11 Å across.", "The LO–TO splitting is from Born charges and ε∞ found by perturbation theory with r²SCAN.", "The optical frequencies at Γ are without the shift of the longitudinal modes.", "The sums over the modes are given whether or not the crystal survives to each temperature, and leave out anharmonicity and thermal expansion.", "An instability between the calculated wavevectors could be missed, as could a weak one to a uniform strain.", "The Debye temperature is that of a Debye spectrum with the same mean frequency, and can lie far from the usual one, which rests on the sound waves.", "The dispersion's lines are in the reciprocal axes of the conventional cell, and run from Γ up to the wave that doubles the primitive cell. A point with * is interpolated, which is least sure for the lowest branches, and can make a real mode imaginary. At ζ = 0 the longitudinal modes have their shift for that direction.", "Wavevectors q are in the reciprocal axes of the conventional cell. After ≡ comes the shortest equivalent one.", "The remaining notes are on the crystal's structure and ground state.", "The gap of a halide in r²SCAN is typically 25 to 35% too narrow, by our tests."], "structure": {"origin_choice": 2, "cell": {"a": 5.543, "b": 10.102, "c": 10.517}, "sites": [["Ca", "8a", 0.125, 0.125, 0.125], ["H", "16g", 0.125, 0.125, 0.5053], ["F", "32h", 0.0359, 0.3054, 0.9932]], "relaxed_in": "r²SCAN", "starting_structure": "a calculated one from the Materials Project"}, "values": {"has_imaginary_modes": false, "highest_frequency_cm-1": 2003, "optical_frequencies_at_gamma_cm-1": [55, 63, 129, 140, 143, 148, 148, 163, 167, 185, 191, 204, 204, 233, 243, 247, 257, 262, 275, 279, 284, 294, 318, 651, 659, 678, 685, 1140, 1152, 1153, 1173, 1233, 1233, 1238, 1257, 1341, 1378, 1407, 1486], "highest_longitudinal_frequency_at_gamma_cm-1": 2003, "frequencies_at_zone_boundary_cm-1": {"q = (0, 0, 1)": [70, 70, 77, 77, 99, 99, 137, 137, 147, 147, 170, 170, 183, 183, 211, 211, 233, 233, 237, 237, 260, 260, 298, 298, 347, 347, 655, 655, 683, 683, 1145, 1145, 1176, 1176, 1226, 1226, 1258, 1258, 1356, 1356, 1461, 1461], "q = (1/2, 1/2, 1/2)": [75, 78, 89, 105, 116, 121, 128, 133, 146, 164, 172, 191, 192, 208, 210, 222, 228, 231, 247, 248, 274, 281, 284, 291, 302, 322, 662, 667, 673, 677, 1153, 1160, 1168, 1188, 1204, 1230, 1238, 1250, 1257, 1416, 1456, 1883], "q = (1, 0, 0) ≡ (0, 1, 1)": [85, 85, 109, 109, 119, 119, 141, 141, 156, 156, 160, 160, 205, 205, 225, 225, 229, 229, 249, 249, 269, 269, 280, 280, 295, 295, 666, 666, 671, 671, 1163, 1163, 1204, 1204, 1205, 1205, 1246, 1246, 1397, 1397, 1564, 1564], "q = (0, 1, 0)": [94, 94, 111, 111, 127, 127, 147, 147, 153, 153, 174, 174, 208, 208, 211, 211, 213, 213, 242, 242, 252, 252, 284, 284, 317, 317, 665, 665, 673, 673, 1159, 1159, 1191, 1191, 1216, 1216, 1245, 1245, 1393, 1393, 1636, 1636]}, "dispersion_cm-1": {"(ζ, 0, 0)": {"ζ = 0": [0, 0, 0, 55, 63, 129, 140, 143, 148, 148, 163, 167, 185, 204, 204, 232, 233, 243, 257, 262, 275, 279, 284, 294, 318, 392, 651, 659, 678, 685, 1142, 1152, 1153, 1173, 1233, 1233, 1238, 1257, 1341, 1378, 1486, 2003], "ζ = 1/2*": [72, 84, 89, 101, 124, 129, 139, 145, 149, 154, 159, 187, 190, 200, 202, 217, 236, 237, 241, 250, 261, 281, 285, 290, 315, 322, 659, 667, 675, 677, 1154, 1168, 1172, 1174, 1210, 1226, 1236, 1255, 1293, 1311, 1507, 1942], "ζ = 1": [85, 85, 109, 109, 119, 119, 141, 141, 156, 156, 160, 160, 205, 205, 225, 225, 229, 229, 249, 249, 269, 269, 280, 280, 295, 295, 666, 666, 671, 671, 1163, 1163, 1204, 1204, 1205, 1205, 1246, 1246, 1397, 1397, 1564, 1564]}, "(0, ζ, 0)": {"ζ = 0": [0, 0, 0, 55, 63, 129, 143, 148, 148, 148, 167, 185, 191, 191, 204, 204, 233, 243, 247, 257, 262, 275, 284, 294, 318, 374, 651, 659, 678, 685, 1140, 1153, 1173, 1182, 1233, 1233, 1238, 1257, 1341, 1407, 1486, 1761], "ζ = 1/2*": [48, 71, 74, 95, 99, 135, 141, 142, 162, 168, 175, 179, 190, 197, 198, 209, 229, 231, 234, 236, 261, 272, 273, 293, 310, 357, 659, 667, 671, 678, 1154, 1157, 1168, 1193, 1222, 1232, 1236, 1254, 1360, 1407, 1532, 1727], "ζ = 1": [94, 94, 111, 111, 127, 127, 147, 147, 153, 153, 174, 174, 208, 208, 211, 211, 213, 213, 242, 242, 252, 252, 284, 284, 317, 317, 665, 665, 673, 673, 1159, 1159, 1191, 1191, 1216, 1216, 1245, 1245, 1393, 1393, 1636, 1636]}, "(0, 0, ζ)": {"ζ = 0": [0, 0, 0, 55, 63, 129, 140, 143, 148, 148, 163, 167, 191, 204, 204, 214, 233, 243, 247, 257, 262, 275, 279, 294, 318, 367, 652, 659, 678, 685, 1140, 1152, 1153, 1228, 1233, 1233, 1238, 1257, 1341, 1378, 1407, 1486], "ζ = 1/2*": [35, 45, 69, 72, 76, 114, 124, 140, 146, 162, 168, 171, 189, 191, 207, 213, 231, 234, 249, 249, 253, 270, 286, 299, 330, 361, 653, 658, 680, 684, 1141, 1150, 1158, 1202, 1230, 1234, 1250, 1258, 1329, 1394, 1416, 1481], "ζ = 1": [70, 70, 77, 77, 99, 99, 137, 137, 147, 147, 170, 170, 183, 183, 211, 211, 233, 233, 237, 237, 260, 260, 298, 298, 347, 347, 655, 655, 683, 683, 1145, 1145, 1176, 1176, 1226, 1226, 1258, 1258, 1356, 1356, 1461, 1461]}}, "density_of_states": {"bin_width_cm-1": 100, "percent_of_modes": [8, 24, 25, 4, 0, 0, 10, 0, 0, 0, 0, 9, 11, 3, 2, 1, 1, 1, 1, 0]}, "mean_frequency_cm-1": 554, "mean_frequency_by_element_cm-1": {"Ca": 214, "H": 1267, "F": 283}, "debye_temperature_of_the_mean_frequency_K": 1063, "widest_gap_cm-1": 455, "branch_groups": [{"branches": 26, "range_cm-1": [0, 392], "kinetic_energy_percent": {"F": 76, "Ca": 23}}, {"branches": 4, "range_cm-1": [651, 685], "kinetic_energy_percent": {"F": 99}}, {"branches": 12, "range_cm-1": [1140, 2003], "kinetic_energy_percent": {"H": 97}}], "zero_point_energy_meV_per_atom": 103.0, "vibrational_free_energy_meV_per_atom": {"50 K": 103, "100 K": 101, "200 K": 91, "298 K": 75, "600 K": -6, "1000 K": -162}, "vibrational_entropy_J_per_K_mol_atoms": {"50 K": 1.4, "100 K": 5.4, "200 K": 13.1, "298 K": 19.0, "600 K": 31.7, "1000 K": 42.9}, "isochoric_heat_capacity_J_per_K_mol_atoms": {"50 K": 3.3, "100 K": 8.6, "200 K": 13.5, "298 K": 15.9, "600 K": 20.5, "1000 K": 22.9}, "isochoric_specific_heat_at_298_K_J_per_g_K": 0.943, "mean_on_site_force_constant_N_per_m": {"Ca": 144, "H": 99, "F": 144}, "rms_displacement_along_one_axis_at_298_K_Å": {"Ca": 0.098, "H": 0.154, "F": 0.131}, "rms_displacement_along_one_axis_at_0_K_Å": {"Ca": 0.05, "H": 0.125, "F": 0.07}, "rms_displacement_by_axis_at_298_K_Å": {"Ca": {"a": 0.092, "b": 0.093, "c": 0.108}, "H": {"a": 0.142, "b": 0.157, "c": 0.163}, "F": {"a": 0.11, "b": 0.129, "c": 0.15}}}, "ground_state": {"method": "r²SCAN", "program": "dft", "energy_above_hull_meV_per_atom": 0, "magnetic_order": "none"}, "notes_on_the_results": {"notes": ["The zone's boundary is listed only where a wave doubles the cell. The softest mode there has 81% of its kinetic energy on F and 18% on Ca. F moves furthest."]}, "run_times": {"this_property": ["r²SCAN single point, 52 runs: from 8 s (14 atoms, 4×4×4 k-mesh) to 25 s (28 atoms, 32 k-points) on 4 vCPUs (AMD EPYC), summing to 17 min.", "r²SCAN DFPT permittivity and Born charges with their ground state (14 atoms, 4×4×4 k-mesh, further k-points of its own for the field's response): 6 s on 16 vCPUs (AMD EPYC).", "phonopy, phonon spectrum and thermal properties from given force constants (14 atoms): 8 s on 4 vCPUs (AMD EPYC).", "phonopy, phonon density of states from given force constants (14 atoms): 11 s on 4 vCPUs (Intel Xeon).", "phonopy, phonon dispersion from given force constants (14 atoms): 1 s on 4 vCPUs (Intel Xeon).", "Together these used 69 vCPU-minutes."]}}